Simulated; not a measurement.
{"fragment": "COOH", "formula": "CHO2", "face": "MnP-type RhSi(011)", "about": "Part of a network of reactions for the thermal atomic layer deposition of RhSi on itself. The slab was cut from the crystal at rev-vdW-DF2's lattice (a = 5.570, b = 3.107, c = 6.393 Å), and is 7.0 Å thick, with its lowest 50% of atoms held and Si outermost. In rev-vdW-DF2 it had the lowest surface energy of 38 endings of 9 low-index faces that aren't polar, each in its smallest cell, at chemical potentials midway between those of the film's equilibria with its two neighbouring solids. In rev-vdW-DF2's tests of this slab with Cl, CO and an adatom, a finer k-mesh than the energies' moved an energy of adsorption by up to 0.02 eV (1.2%), and more held layers by 0.05 eV (3.8%), where the percentages are of those energies' mean size. The film is taken to be this form of the crystal, though it may grow in another, or be amorphous.", "method": "Plane-wave PAW DFT. rev-vdW-DF2 made the structures and vibrations, from starts that learned potentials proposed, and r²SCAN+rVV10, optB88-vdW and RPBE are single points on those structures. optB88-vdW is close kin to rev-vdW-DF2, so their agreement shows little, and RPBE has no dispersion, so it binds large fragments too weakly. A star marks what is adsorbed. Each fragment is alone in its cell on a clean face, where a film that grows is crowded and rough. Energies are electronic, with no zero-point energy unless they say so. The slab is Rh48Si48, with its lowest 48 atoms held, in a cell of 1.58 nm² by 22.5 Å, with a dipole correction. Its k-mesh is 2×2 shifted for structures and 2×2 shifted for energies, which are extrapolated from a Gaussian smearing of 0.2 eV. Each energy had a search for lower electronic states. rev-vdW-DF2's also tested for a magnet, and the other methods have spin only where it found one. Free molecules and solids were relaxed in rev-vdW-DF2 too, in cells and meshes of their own, and each method has one cutoff for them and the slab. Atoms count as bonded within 1.22 times the sum of their covalent radii plus 0.1 Å, and hollows of different stacking aren't told apart. Wavenumbers are with the slab held still, so by the reduced mass the stretch of a bond to one of its atoms is too low, by up to about half where that atom is much the lighter.", "search": "The learned potential PET-MAD relaxed 112 starts, which were made by docking it at random sites. It then tried 64 changes to the lowest. Another learned potential relaxed 144 more starts. DFT relaxed 2 of the proposed structures.", "known_errors": ["Against 9 binding energies of H, O and small molecules on Ru, Rh and Ir, derived from measurements, the mean absolute error was 0.33 eV (29% of the mean size) in rev-vdW-DF2, 0.49 (43%) in r²SCAN+rVV10, 0.33 (29%) in optB88-vdW and 0.29 (25%) in RPBE. In rev-vdW-DF2, all of them were too strong. RPBE's error is mostly that of NH₃ and two alkanes, which it binds too weakly or not at all. In rev-vdW-DF2, 7 differences between them of over 0.2 eV (0.61 on average) were 25% off, and 100% had the right sign. So rev-vdW-DF2 missed our pass mark (0.2 eV and 25%, with differences under 50% off and 85% right in sign). Trends between faces are barely tested. No measured case had a halogen, a precursor or a large ligand, or was on Mo or a compound.", "A random 75 early fragments were searched again, about three times as hard and from another seed. In rev-vdW-DF2 that found a state over 0.1 eV lower (3% of a mean formation energy) in 6 of them, by at most 0.8 eV. The larger ones among them had had about 50 to 65 starts on PET-MAD, where later ones have 112."], "first_starts_that_became_something_else_on_PET-MAD": {"CO* + OH*": 20}, "formation_energy_eV": {"reaction": "2 H2O(g) + CH4(g) → COOH* + 3.5 H2(g)", "rev-vdW-DF2": 1.12, "r²SCAN+rVV10": 1.23, "optB88-vdW": 1.08, "RPBE": 1.98, "range": "0.90 eV, 67% of their mean size (0.15 eV without RPBE)", "signs": "agree"}, "in_rev-vdW-DF2": {"bonded": "O to 1 Si; C to 1 Rh and 1 Si", "bonds_to_the_slab_Å": {"O1–Si(s)": [1.82], "C2–Rh(s)": [1.99], "C2–Si(s)": [2.38]}, "own_bonds_Å": {"O1–C2": 1.3, "C2–O3": 1.32, "O3–H4": 0.98}, "bader_charge_e": -0.56, "bader_charges_e": {"O1": -1.28, "C2": 1.23, "O3": -1.09, "H4": 0.58}, "work_function_eV": {"clean": 4.84, "with_it": 4.88}, "d_band_centre_of_the_bonded_atoms_when_clean_eV": -2.05, "largest_move_of_a_slab_atom_Å": 0.17, "poses_and_their_eV_above_it_on_the_structures_mesh": [["O to 1 Si; C to 1 Rh and 1 Si", 0.0], ["O to 1 Si; C to 1 Rh and 1 Si", 0.08]], "structure_Å": "O1 0.00 0.00 1.73; C2 0.08 1.22 1.29; O3 -0.07 2.13 2.23; H4 -0.02 3.01 1.80; Si(s) 0.30 -0.86 0.15; Rh(s) 0.53 1.48 -0.64"}, "run_times": ["a search for a fragment's poses with the learned potential PET-MAD (100 atoms): 700 s on 16 vCPUs (AMD EPYC).", "relaxations with a learned potential, and not DFT (100 atoms): 22 s on one shared H100.", "rev-vdW-DF2 relaxation of a slab, 3 runs (96 to 100 atoms): 34 to 171 s each on 16 vCPUs (AMD EPYC, Intel Xeon).", "rev-vdW-DF2 single point on a slab, with a search for lower electronic states, 3 runs (96 to 100 atoms): 20 to 408 s each on 16 vCPUs (AMD EPYC, Intel Xeon).", "r²SCAN+rVV10 single point on a slab, with a search for lower electronic states, 2 runs (96 to 100 atoms): 98 to 116 s each on 16 vCPUs (AMD EPYC).", "optB88-vdW single point on a slab, with a search for lower electronic states, 2 runs (96 to 100 atoms): 34 to 41 s each on 16 vCPUs (AMD EPYC).", "RPBE single point on a slab, with a search for lower electronic states, 2 runs (96 to 100 atoms): 19 to 42 s each on 16 vCPUs (AMD EPYC).", "rev-vdW-DF2 force constants of an adsorbate by finite differences in the DFT code (100 atoms): 626 s on 16 vCPUs (Intel Xeon)."]}